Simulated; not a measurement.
{"formula": "Cu2CdSnS4", "space_group": "Pmn2_1", "property": "point defect", "of": {"defect": "Cd vacancy"}, "method": {"name": "r²SCAN supercell at one k-point, searched from several starting structures in PBEsol, corrected for its size, and set against HSE06's band edges", "program": "VASP 6.6.1, with our DFT code for the band edges and the permittivity, and pydefect 0.10.1 for the correction"}, "notes": ["Charges from +2 to −2 were calculated, in a supercell of 64 atoms whose images lie 12.2 Å apart. There, at one mean-value k-point, away from Γ, VASP relaxed 21 defect structures with PBEsol, and then, with r²SCAN, the best at each charge that the defect held. A relaxation stops, often at its first step in the second functional, once it is predicted to gain under 4 meV more in the first or 8 meV in the second, and that gain is counted. One that runs out of steps may have up to 50 meV left. The size correction (after Kumagai and Oba) uses a static permittivity of 10.8 to 11.8 by axis, from our DFT code's perturbation theory with r²SCAN. That functional gives this crystal a direct gap of only 0.33 eV, so the permittivity is a rough one, from a coarse k-mesh that avoids the points of high symmetry.", "At a charge of 0 or above, the vacancy's holes can bond the anions around it in many ways. So further starting structures brought those anions together, or moved one towards the empty site. The most promising new structures, if any, were also relaxed in r²SCAN, and count where it finds them clearly lower. A still lower one isn't ruled out.", "Only the nearest neighbours are listed, so longer bonds may be left out.", "The remaining notes are on the crystal's structure and ground state.", "r²SCAN puts Cu's and Ag's filled d levels too high, so such a compound's gap is typically 0.6 to 1.1 eV too narrow, and can close."], "caution": "Some of these results are doubtful; see the notes after them.", "structure": {"cell": {"a": 7.853, "b": 6.719, "c": 6.43}, "sites": [["Cu", "4b", 0.2504, 0.1677, 0], ["Cd", "2a", 0, 0.3335, 0.5015], ["Sn", "2a", 0, 0.6737, 0.9994], ["S", "2a", 0, 0.3235, 0.8981], ["S", "2a", 0, 0.6951, 0.3787], ["S", "4b", 0.257, 0.1477, 0.3573]], "relaxed_in": "r²SCAN", "starting_structure": "a guess, made by putting other elements into a known structure and scaling its cell"}, "values": {"host_band_gap_eV": 1.13, "stable_charges": [-1, -2], "further_charges_may_be_stable": true, "transition_levels": [{"charges": "-1/-2", "above_valence_band_eV": null, "below_conduction_band_eV": null}], "formation_energy_with_fermi_level_at_valence_band_top_eV": {"0": 2.25, "-1": null, "-2": 2.6}, "formation_energy_with_fermi_level_in_mid_gap_eV": 1.47, "growth_for_these_energies": {"favours_the_defect": "most", "chemical_potentials_from_elements_at_0_K_eV": {"Cd": -1.08}, "in_equilibrium_with": ["the phases into which the crystal would decompose, in its place", "solid CdS from the Materials Project", "solid SnS from the Materials Project", "solid Cu₃SnS₄ from Alexandria", "solid Cu₂CdSn₃S₈ from the Materials Project"]}, "opposite_growth": {"chemical_potentials_from_elements_at_0_K_eV": {"Cd": -0.78}, "in_equilibrium_with": ["the phases into which the crystal would decompose, in its place", "elemental Cu", "solid CdS from the Materials Project", "solid SnS from the Materials Project", "solid Cu₃SnS₄ from Alexandria"], "adds_to_formation_energy_eV": 0.29}}, "ground_state": {"method": "r²SCAN", "program": "our DFT code", "energy_above_hull_meV_per_atom": 9, "magnetic_order": "none"}, "notes_on_the_results": {"notes": ["Aligned by the mean electrostatic potential, HSE06's valence-band top lies 0.66 eV below r²SCAN's, and its conduction-band bottom 0.13 eV above r²SCAN's, whose gap is 0.34 eV with the supercell's settings. These values leave out spin–orbit coupling, which narrows the ground state's gap by 0.02 eV. Unless it is said below, a deep level stays put while those edges move, so its depth changes by that edge's shift.", "The level (−1/−2) isn't settled: at a charge of −1, no state was found that holds its hole, but with a calculated band mass of 0.66 free-electron masses that would be bound too tightly for a hydrogen-like model. Whatever that state's energy, the charges 0 and −2 cross 0.18 eV above the valence-band top and 0.96 eV below the conduction-band bottom.", "At a charge of −2, its 4 nearest S (at first 2.55 Å away) move about 0.15 Å inwards. At a charge of 0, one S atom nearby moves 1.1 Å towards the site, and then has 1 S at 2.13 Å, 1 Cu at 2.29 Å and 1 Sn at 2.55 Å, while one other S atom moves 1.0 Å towards the site.", "These energies put the crystal 9 meV per atom above its competing phases of other formulas, which is within the functional's error, so it is taken as level with them, which narrows the chemical potentials' range or fixes them.", "These further numbers aren't settled. With a calculated band mass of 0.66 free-electron masses, a hydrogen-like model would bind the hole at a charge of −1 by roughly 0.29 eV, though it doesn't hold for so tight an orbit.", "With the Fermi level at the conduction-band bottom, Cu on Cd's site and a distant vacancy of Cu together cost 0.6 eV less, so there this vacancy may turn into such a pair. Whether a charge more positive than −1 is stable isn't known, since that turns on an energy that this method can't give.", "These numbers aren't settled, and are only for information. With the Fermi level at the valence-band top, the formation energy came out at 2.35 eV or less at a charge of −1. A bound isn't a run's energy, but that of the next charge with a weakly bound carrier added.", "Another form of this crystal is 3 meV per atom lower, so this one may be unstable to a distortion that this supercell can't hold."], "on_the_method": {"known_error": "This sort of defect wasn't checked systematically, but donors' levels deeper than 0.1 eV were 0.4 eV from measured ones on average, and anion vacancies' 0.6 eV; formation energies were 0.5 eV off for Schottky and Frenkel pairs, nearly all in halides, and a like calculation of neutral oxygen vacancies was 0.8 eV off."}}, "run_times": {"this_property": ["Our DFT code, r²SCAN single point (16 atoms, 36 k-points): 21 s on 4 vCPUs (Intel Xeon).", "Our DFT code, HSE06 single point with band energies (16 atoms, 54 k-points, bands at 1 k-point): 5.2 min on 16 vCPUs (Intel Xeon).", "Our DFT code, r²SCAN single point with band energies (16 atoms, 64 k-points, bands at 4 k-points): 25 s on 4 vCPUs (Intel Xeon).", "Our DFT code, r²SCAN DFPT permittivity and Born charges with their ground state (16 atoms, 36 k-points): 6.5 min on 16 vCPUs (Intel Xeon).", "Our DFT code, r²SCAN DFPT Γ-point phonons with their ground state (16 atoms, 36 k-points): 57 min on 16 vCPUs (Intel Xeon).", "pydefect, finite-size charge corrections, 13 runs: 2 to 3 s each on 4 vCPUs, summing to 28 s.", "Its runs, timed or not, include those on the perfect crystal, and any on an element, but not those behind its hull of competing phases."]}}